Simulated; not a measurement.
{"formula": "Pb2(BO3)Br", "space_group": "P321", "property": "point defect", "of": {"defect": "O vacancy"}, "method": {"name": "DD-RSH-CAM supercell at one k-point, with the atoms held where r²SCAN left them after a search in PBEsol, and corrected for its size", "program": "VASP 6.6.1, with our DFT code for the band gap and the permittivities, and pydefect 0.10.1 for the correction", "known_error": "Seven anion vacancies' levels were 0.2 eV from measured ones on average."}, "notes": ["Charges from +2 to −4 were calculated, in a supercell of 56 atoms whose images lie 10.0 Å apart. There, at one mean-value k-point, away from Γ, VASP relaxed 16 defect structures with PBEsol, and then, with r²SCAN, the best at each charge that the defect held. A relaxation stops, often at its first step in the second functional, once it is predicted to gain under 4 meV more in the first or 8 meV in the second, and that gain is counted. One that runs out of steps may have up to 50 meV left. The size correction (after Kumagai and Oba) uses a static permittivity of 10.9 to 14.5 by axis.", "VASP then ran DD-RSH-CAM on seven of the defect's structures and on the perfect cell, with the atoms held. Those are the states that were stable in r²SCAN or might become so, and the hybrid hasn't tested any other charge. The valence-band top is the perfect cell's highest level, moved by r²SCAN's step from its k-point to the true top, and the gap of 5.3 eV is DD-RSH-CAM's by our DFT code. These values leave out spin–orbit coupling, which narrows the ground state's gap by 0.37 eV. DD-RSH-CAM's share of exact exchange falls from 100% at short range to 25% at long range, which is the inverse of the crystal's electronic permittivity, and is half way between at 0.4 Å.", "A charge more negative than −2 would be unusual for this defect, and isn't counted.", "Only the nearest neighbours are listed, so longer bonds may be left out.", "In our tests on nine oxides of Zn, Cd or main-group metals, DD-RSH-CAM's gap was always wider than the measured one, by 0.7 eV on average. So this gap may be too wide, and levels may lie nearer one edge or both than is given.", "The remaining notes are on the crystal's structure and ground state.", "The gap in r²SCAN is typically 20 to 30% too narrow, by our tests.", "With spin–orbit coupling a gap in r²SCAN is usually too narrow, so it needn't be nearer the real one than the gap without."], "caution": "Some of these results are doubtful; see the notes after them.", "values": {"host_band_gap_eV": 5.26, "stable_charges": [2, 0], "further_charges_may_be_stable": true, "transition_levels": [{"charges": "+2/0", "above_valence_band_eV": 3.05, "below_conduction_band_eV": 2.21}]}, "structure": {"cell": {"a": 4.99, "c": 6.79}, "sites": [["Pb", "2d", "1/3", "2/3", 0.21], ["B", "1a", 0, 0, 0], ["O", "3e", 0.7238, 0, 0], ["Br", "1b", 0, 0, 0.5]], "relaxed_in": "r²SCAN", "starting_structure": "a calculated one from the Open Quantum Materials Database"}, "ground_state": {"method": "r²SCAN", "program": "our DFT code", "energy_above_hull_meV_per_atom": 0, "magnetic_order": "none"}, "notes_on_the_results": {"notes": ["The study in r²SCAN has these doubts. At a charge of −2, but for the move of the conduction-band bottom to HSE06's, electrons are bound hardly more deeply than in the perfect crystal, if at all, and may lie on the host. So that charge isn't counted. At a charge of −4, but for the move of the conduction-band bottom to HSE06's, electrons are bound hardly more deeply than in the perfect crystal, if at all, and may lie on the host. So that charge isn't counted. Whether a charge more negative than 0 is stable isn't known, since that turns on an energy that this method can't give. The hybrid ran only on its structures, so a level beside a charge of −2 and −4 isn't settled here either.", "As the Fermi level rises through the gap, the defect's charge seems to go from +2 to 0, then −4. (+2/0) lies 3.05 eV above the valence-band top and 2.21 eV below the conduction-band bottom. It takes more than one electron at once (negative U), and there the charge +1 lies 0.13 eV higher. (0/−4) isn't settled, and came out 4.53 eV above the valence-band top and 0.72 eV below the conduction-band bottom. It takes more than one electron at once (negative U), and there the charge −1 lies 0.17 eV higher, −2 lies 0.00 eV higher and −3 lies 0.35 eV higher.", "Counting from the valence-band top, the study from r²SCAN's energies, in HSE06's gap of 4.3 eV, has (+2/0) at 2.25 eV; (0/−2) at 3.83 eV; (−2/−4) at 3.83 eV. That puts (+2/0) 2.03 eV, (0/−2) 0.46 eV and (−2/−4) 0.45 eV below HSE06's conduction-band bottom. Not all of that study's levels are settled.", "At a charge of +2, its nearest B (at first 1.38 Å away) moves about 0.45 Å outwards. At a charge of 0, its nearest B (at first 1.38 Å away) moves about 0.15 Å inwards. At a charge of −4, one Br atom nearby moves 2.6 Å away from the site, and then has 4 Pb at 3.00 to 3.36 Å, 3 O at 3.16 to 3.41 Å, 2 Br at 3.35 to 3.43 Å and 1 B at 3.56 Å.", "At a charge of −1, DD-RSH-CAM leaves a force of 1.0 eV/Å, net of any in the perfect cell, on an atom of a localised state that misses being stable by 0.17 eV, so that state might gain up to some tenths of an eV by relaxing.", "At a charge of −4 the defect has more electrons than its kind usually holds. The extra electrons may be trapped on the host's atoms beside it, and no run shows whether they would be lower if trapped far away."]}, "run_times": {"this_property": ["Our DFT code, r²SCAN DFPT permittivity and Born charges with their ground state (7 atoms, 100 k-points, further k-points of its own for the field's response): 19 s on 4 vCPUs (AMD EPYC).", "Our DFT code, RPA@r²SCAN dielectric matrix at one q-point with its ground state (7 atoms, 9 k-points, 1,314 empty bands, 150 eV screening cutoff): 35 s on 16 vCPUs (Intel Xeon).", "Our DFT code, DD-RSH-CAM single point (7 atoms, 36 k-points): 10 s on 16 vCPUs (AMD EPYC).", "Our DFT code, DD-RSH-CAM's screened stand-in single point with band energies (7 atoms, 36 k-points, bands at 1 k-point): 19 s on 16 vCPUs (AMD EPYC).", "Our DFT code, r²SCAN single point, 2 runs (7 atoms): 6 s (100 k-points) and 17 s (288 k-points) on 4 vCPUs.", "Our DFT code, HSE06 single point with band energies (7 atoms, 36 k-points, bands at 1 k-point): 14 s on 16 vCPUs (AMD EPYC).", "Our DFT code, r²SCAN single point with band energies (7 atoms, 144 k-points, bands at 4 k-points): 11 s on 4 vCPUs (Intel Xeon).", "Our DFT code, r²SCAN DFPT Γ-point phonons, permittivity and Born charges with their ground state (7 atoms, 100 k-points, further k-points of its own for the field's response): 33 s on 16 vCPUs (Intel Xeon).", "pydefect, finite-size charge corrections, 29 runs: 2 to 4 s each on 4 vCPUs, summing to 81 s.", "Its runs, timed or not, include those on the perfect crystal, and the semilocal search for the defect's structures."]}}